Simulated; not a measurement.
{"film": "amorphous Ga–Zn oxide (Ga:Zn = 1:5)", "defect": "one added H", "method": "Plane-wave PAW DFT in VASP 6.6.1, with the potentials In_d, Ga_d_GW, Zn, O and H, at 450 eV, in a periodic amorphous cell of about 72 metal atoms, made self-consistent at the one k-point (¼, ¼, ¼). Each run begins with a rough one in PBEsol, which in a charged cell gives a BRMIX warning, as it starts from neutral atoms. Every run is a single point at a structure that r²SCAN relaxed in our DFT code, in a cell that a learned potential had quenched. A defect's structure is a minimum from a search about one site. It needn't be the lowest there, nor its charge the stable one. The cell has one defect for about 100 O, and a uniform background cancels any charge. Its O are matched to the perfect film's by the least movement, which also names any vacant site, and a distance from the defect is from the nearest of that site and its H. r²SCAN and LAK are meta-GGAs, and HSE06 is a screened hybrid. A hyperfine coupling, as ESR or ENDOR sees it, is between the cell's one unpaired electron and a nucleus, with the atoms at rest, scalar relativity and no spin–orbit coupling. It has an isotropic (Fermi contact) part and a dipolar one, and its principal values include both. The core's polarisation is included for O, and left out for the metals. The nuclear g-factors are 5.586 for ¹H, −0.758 for ¹⁷O, 1.231 for ¹¹⁵In, 1.344 for ⁶⁹Ga and 0.350 for ⁶⁷Zn, from PySCF's table. An atom's spin is that within its own sphere, so the atoms' spins add up to less than one, and H's small sphere holds only about 37% of a neutral H atom's. The spread is the share of the atoms over which the spin lies, by the participation ratio of their spins' sizes. The pattern's standard deviation is that in field of all the ESR lines together, resolved splittings included, from the couplings of all the cell's In, Ga and H, taken as those isotopes, over all directions, at a g of 2 and in a much greater field. It isn't one line's width, and where one nucleus gives most of it, ESR may see separate lines. In, Ga and Zn count as bonded to O within 2.65, 2.35 and 2.5 Å, and to H within 2.45, 2.2 and 2.25, and H to O within 1.3. Sites with no such form, which can be most of them, give no value. Two sites that lead to one form count once, and a quantity is over those that have it in all its methods.", "film's_making": "The film is modelled by 7 cubic, periodic and stoichiometric cells of 150 atoms, with no surface and no hydrogen of their own. A learned potential cooled each from a melt, at 30 K/ps from 1,900 to 700 K, at no pressure. Most compositions were cooled more slowly, but those like this one then tend to crystallise. 1 more of this film's cells was dropped for beginning to crystallise. r²SCAN relaxed the cells to zero pressure, though a cube keeps a shear stress of about 1 GPa, and aged them: it put a vacancy (neutral, and +2) or a proton at each O, or a hydride beside each metal atom, relaxed, undid that and relaxed again, and kept any form that was over 0.04 eV lower with no O–O or metal–metal bond. A wider search can still find lower ones. A sputtered or ALD film isn't made so, and its structure may differ.", "known_errors": "Such a form is almost never the stable one, and many sites have none. Of about 2,100, 99% lay over the mean of the two neighbouring charges in HSE06, and a neutral H atom by 1.7 to 3.2 eV. In eight small radicals in r²SCAN, each element's largest principal values were on average within 3% of those of PySCF with all electrons. In another, whose spin lies in a p orbital of O, r²SCAN's isotropic part there was 50% too large, and HSE06's 4%. At a Zn with spin in its d shell, the core's term that is left out can exceed the isotropic coupling. In six defects' cells in r²SCAN, four k-points moved the largest isotropic coupling by at most 3%, though in three the gap closed, so a larger cell, which wasn't tried, might not hold the electron so. LAK's and HSE06's values are at r²SCAN's structure, and would differ at their own. No second code has repeated a film.", "lab_check": "Against the largest principal values at ten nuclei, of interstitial Zn in ZnSe, H in CaF₂, muonium in MgO and the radicals ZnH, GaO and InO, HSE06's median miss was 5%, with eight within 30%, which passes our bars of 15% and three quarters. r²SCAN's was 5%, and LAK's 6%. But the only Ga and In among them, in GaO and InO, were 46 and 68% too small in HSE06, 30 and 44% in r²SCAN, and 10 and 12% in LAK. We found no measured coupling of a vacancy, or in a film.", "summary_of": "Hyperfine couplings", "density_g/cm³": 5.27, "cells": 5, "the standard deviation of the whole ESR pattern at charge 0 (with a neutral H atom or a hole on O), in mT": {"values": 9, "how_many_of_those_are_of_a_form_that": {"relaxes to another structure in HSE06, and ionises": 3, "relaxes to another structure in HSE06": 2}, "mean": {"r²SCAN": 9.0, "LAK": 8.7, "HSE06": 11.8}, "standard_deviation": {"r²SCAN": 2.5, "LAK": 2.5, "HSE06": 2.4}, "most": {"r²SCAN": 12.0, "LAK": 11.6, "HSE06": 14.8}}, "¹H's isotropic coupling at an H that isn't a hydroxyl's at charge 0 (with a neutral H atom or a hole on O), in MHz": {"values": 9, "how_many_of_those_are_of_a_form_that": {"relaxes to another structure in HSE06, and ionises": 3, "relaxes to another structure in HSE06": 2}, "mean": {"r²SCAN": 502, "LAK": 487, "HSE06": 658}, "standard_deviation": {"r²SCAN": 144, "LAK": 142, "HSE06": 135}, "most": {"r²SCAN": 671, "LAK": 652, "HSE06": 829}}, "⁶⁷Zn's isotropic coupling at the metal with the most spin at charge 0 (with a neutral H atom or a hole on O), in MHz": {"values": 9, "how_many_of_those_are_of_a_form_that": {"relaxes to another structure in HSE06, and ionises": 3, "relaxes to another structure in HSE06": 2}, "mean": {"r²SCAN": -35, "LAK": -34, "HSE06": -45}, "standard_deviation": {"r²SCAN": 28, "LAK": 27, "HSE06": 31}, "least": {"r²SCAN": -64, "LAK": -64, "HSE06": -88}, "most": {"r²SCAN": 13, "LAK": 12, "HSE06": 4}, "mean_by_the_atom's_neighbours,_or_for_a_hydroxyl's_H_by_its_O's": {"3 O and 1 H (3 values)": {"r²SCAN": -15, "LAK": -16, "HSE06": -27}, "4 O and 1 H (6 values)": {"r²SCAN": -44, "LAK": -43, "HSE06": -55}}}}